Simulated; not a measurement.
{"material": "amorphous B₅₁Si₄₉ oxynitride with 33% N", "family": "silicate glasses and oxynitrides", "design": {"base": "B", "second": "Si", "second_percent": 49, "third": null, "third_percent": 0, "fourth": null, "fourth_percent": 0, "nitrogen": 33}, "nominal_atomic_percent": {"B": 20.42, "N": 19.79, "O": 40.18, "Si": 19.62}, "method": "One cell of this glass, which learned potentials quenched from the melt and DFT then relaxed. One cell's values scatter about the glass's. Springs kept the hot anions from pairing. So fast a quench leaves more disorder than a real glass has, and the composition may really crystallise or unmix. VASP then calculated the cells in r²SCAN+rVV10 at one k-point, without spin. A cell counts as relaxed if no force is over 0.15 eV/Å. A learned potential proposes how the ions follow a strain or a field, and directions in which it slides are pinned. That can leave one cell's modulus a fifth too high. The moduli are Voigt's averages, an upper bound. Neighbours are counted within 1.32 times the cation's usual distance to its three nearest anions, and their means are over the cations. The mean bond length averages each kind of bond's median. The formation energy is from the elements' crystals and molecules, whose runs had their own cutoff and k-meshes, with no correction. The electrons' responses are plain r²SCAN's. The spectrum is of independent electrons on a finer mesh, with the empty bands raised by HSE06's shift. Tauc's line is fitted where α is 30,000 to 200,000 per cm, and no gap is given where it ends well below the cells' lowest transitions. The index is at 633 nm, from ε∞ in a finite field, with that spectrum's dispersion.", "check_against_measurements": {"summary": "Against measurements on dense films and bulk glasses of oxides and oxynitrides, this method's mean error, and its root-mean-square error in a change, were: density 1% low and 5% (45 cases); Young's modulus 18% low and 21% (29 cases); index 1% high and 3% (34 cases); dielectric constant κ 3% low and 37% (76 cases); Tauc gap 13% low and 23% (31 cases, and 1 with no value). Over amorphous materials of all sorts, they were 1% high and 2% for 50 bond lengths, and 1% high and 13% for 53 coordination numbers. No formation energy or thermal conductivity was compared.", "properties": {"density": {"bar": "met", "least_change_taken_as_resolved": "12%"}, "Young's modulus": {"bar": "missed, with an error in a change of 21% (23% among films), against a bar of 11% and 64% for predicting no change", "least_change_taken_as_resolved": "26%"}, "refractive index": {"bar": "missed, with an error in a change of 4.1% among films, against a bar of 3.5% and 19% for predicting no change", "least_change_taken_as_resolved": "7%"}, "dielectric constant κ": {"bar": "missed, with an error in a change of 37% (45% among films), against a bar of 15% and 90% for predicting no change", "least_change_taken_as_resolved": "57%"}, "Tauc gap": {"bar": "missed, with an error in a change of 23%, against a bar of 9% and 39% for predicting no change", "least_change_taken_as_resolved": "26%"}, "mean bond length": {"bar": "missed, with an error in a change of 2.7% among films, against a bar of 2% and 22% for predicting no change", "least_change_taken_as_resolved": "4%"}, "mean coordination number": {"bar": "missed, with an error in a change of 13% (15% among films), against a bar of 10% and 69% for predicting no change", "least_change_taken_as_resolved": "17%"}}}, "caution": "Some of these results are doubtful; see the notes after them.", "atoms_in_the_cell": {"B": 21, "N": 19, "O": 41, "Si": 19}, "density_g_per_cm3": 2.372, "youngs_modulus_gpa": 68.953, "mean_coordination": 3.425, "mean_bond_length_angstrom": 1.546, "formation_energy_ev_per_atom": -2.136, "static_dielectric_constant": 4.794, "refractive_index": 1.656, "tauc_gap_ev": 5.044, "bulk_modulus_gpa": 51.863, "shear_modulus_gpa": 26.968, "electronic_dielectric_constant": 2.693, "hse06_gap_between_levels_at_gamma_ev": 4.058, "failures": [], "structure_from_the_learned_potential": {"cubic_cell_side_angstrom": 10.594, "positions_angstrom": {"B": [[7.881, 1.596, 3.933], [5.644, 0.372, 3.888], [8.296, 7.533, 4.007], [3.885, 9.087, 0.116], [3.284, 4.303, 7.67], [8.645, 5.39, 3.182], [7.925, 8.735, 8.079], [7.9, 5.244, 7.639], [1.743, 8.501, 3.023], [10.08, 3.903, 7.215], [3.212, 9.198, 4.527], [1.556, 6.373, 8.629], [3.18, 6.804, 7.873], [4.381, 3.309, 3.62], [10.431, 1.728, 7.055], [8.61, 4.065, 1.102], [1.861, 3.922, 3.888], [4.793, 7.127, 4.11], [3.271, 1.892, 8.166], [3.646, 10.077, 2.24], [5.321, 3.395, 6.05]], "N": [[3.809, 5.251, 0.995], [4.508, 4.353, 6.84], [3.382, 10.263, 0.819], [8.715, 2.378, 4.635], [9.256, 8.117, 7.848], [2.7, 9.478, 3.148], [8.778, 7.726, 0.001], [4.52, 7.094, 7.576], [2.549, 5.514, 7.949], [6.824, 8.03, 8.674], [4.958, 10.451, 2.743], [0.32, 6.391, 9.333], [0.955, 7.551, 3.3], [7.005, 0.782, 3.353], [8.207, 5.569, 9.022], [8.764, 4.366, 6.818], [9.003, 1.667, 7.244], [2.804, 10.059, 5.642], [0.222, 2.973, 6.336]], "O": [[6.811, 5.737, 7.009], [2.842, 3.164, 8.278], [7.988, 3.052, 0.445], [0.494, 0.871, 4.715], [9.269, 0.58, 9.713], [8.64, 8.214, 2.883], [9.974, 5.422, 3.404], [8.116, 4.488, 2.297], [0.381, 9.163, 9.786], [3.935, 7.934, 0.808], [5.4, 3.414, 10.365], [7.027, 1.777, 8.97], [1.048, 0.932, 0.274], [0.767, 0.728, 7.262], [7.132, 9.437, 1.254], [0.261, 9.165, 5.879], [5.196, 3.214, 4.713], [1.792, 5.203, 4.346], [4.959, 3.233, 2.406], [0.695, 3.213, 3.603], [6.19, 1.158, 0.674], [9.751, 9.935, 1.336], [4.13, 8.232, 4.706], [10.465, 3.994, 8.522], [6.538, 2.868, 6.511], [7.733, 10.059, 7.825], [3.063, 0.982, 9.137], [5.296, 0.504, 5.149], [5.07, 6.978, 2.807], [7.83, 6.249, 3.872], [2.176, 7.625, 8.368], [6.228, 6.598, 0.374], [3.935, 1.515, 7.023], [5.152, 9.666, 7.158], [3.113, 2.493, 0.738], [9.702, 4.652, 0.509], [3.022, 3.259, 3.774], [4.391, 9.166, 9.461], [0.0, 6.633, 5.729], [8.485, 8.108, 5.243], [5.225, 6.22, 5.026]], "Si": [[4.246, 3.687, 0.952], [4.256, 0.095, 6.335], [0.53, 6.231, 4.211], [8.129, 2.86, 6.3], [5.223, 8.498, 8.266], [6.648, 2.427, 10.401], [1.136, 10.494, 5.878], [6.378, 0.122, 1.826], [10.06, 7.884, 9.387], [9.814, 5.091, 9.549], [8.616, 8.763, 1.373], [9.804, 7.991, 6.212], [2.675, 1.076, 0.118], [5.26, 5.891, 6.611], [4.742, 6.563, 1.219], [7.382, 6.905, 9.878], [10.463, 10.491, 10.569], [8.246, 0.827, 8.499], [10.531, 2.399, 4.737]]}}, "structure_relaxed_by_dft": {"cubic_cell_side_angstrom": 10.561, "positions_angstrom": {"B": [[7.869, 1.603, 3.879], [5.635, 0.357, 3.871], [8.242, 7.535, 4.028], [3.856, 9.061, 0.135], [3.258, 4.284, 7.638], [8.579, 5.374, 3.199], [7.92, 8.703, 8.051], [7.892, 5.228, 7.62], [1.669, 8.496, 3.012], [10.077, 3.918, 7.172], [3.205, 9.16, 4.522], [1.549, 6.349, 8.612], [3.162, 6.794, 7.838], [4.398, 3.301, 3.581], [10.429, 1.743, 7.03], [8.554, 4.014, 1.121], [1.872, 3.92, 3.827], [4.792, 7.088, 4.1], [3.259, 1.879, 8.138], [3.598, 10.034, 2.252], [5.304, 3.368, 6.033]], "N": [[3.772, 5.245, 0.969], [4.489, 4.321, 6.826], [3.336, 10.23, 0.831], [8.705, 2.381, 4.59], [9.256, 8.082, 7.851], [2.656, 9.441, 3.162], [8.757, 7.693, 0.035], [4.513, 7.065, 7.573], [2.524, 5.501, 7.899], [6.827, 8.011, 8.668], [4.92, 10.402, 2.74], [0.334, 6.355, 9.351], [0.858, 7.551, 3.263], [6.986, 0.79, 3.297], [8.191, 5.53, 9.017], [8.761, 4.382, 6.778], [9.0, 1.684, 7.205], [2.82, 10.031, 5.635], [0.241, 2.982, 6.291]], "O": [[6.796, 5.721, 7.001], [2.804, 3.144, 8.247], [7.923, 2.975, 0.506], [0.514, 0.861, 4.688], [9.238, 0.571, 9.659], [8.539, 8.236, 2.904], [9.906, 5.378, 3.444], [8.051, 4.486, 2.297], [0.399, 9.132, 9.804], [3.908, 7.919, 0.848], [5.378, 3.43, 10.284], [7.013, 1.773, 8.919], [1.025, 0.966, 0.277], [0.798, 0.743, 7.243], [7.084, 9.428, 1.206], [0.288, 9.136, 5.866], [5.192, 3.184, 4.688], [1.789, 5.201, 4.287], [4.988, 3.241, 2.365], [0.714, 3.189, 3.549], [6.062, 1.141, 0.617], [9.692, 9.936, 1.35], [4.134, 8.199, 4.682], [10.444, 3.968, 8.494], [6.535, 2.857, 6.485], [7.739, 10.021, 7.75], [3.055, 0.964, 9.11], [5.325, 0.494, 5.141], [5.088, 6.933, 2.801], [7.779, 6.25, 3.882], [2.157, 7.618, 8.34], [6.201, 6.577, 0.381], [3.955, 1.517, 7.004], [5.169, 9.629, 7.147], [3.115, 2.489, 0.733], [9.664, 4.564, 0.522], [3.04, 3.272, 3.716], [4.387, 9.12, 9.455], [0.033, 6.611, 5.724], [8.466, 8.09, 5.268], [5.203, 6.177, 5.019]], "Si": [[4.238, 3.69, 0.924], [4.278, 0.091, 6.32], [0.517, 6.219, 4.188], [8.122, 2.878, 6.256], [5.224, 8.465, 8.26], [6.597, 2.406, 10.344], [1.158, 10.467, 5.866], [6.311, 0.136, 1.791], [10.047, 7.851, 9.397], [9.799, 5.047, 9.542], [8.562, 8.753, 1.384], [9.801, 7.966, 6.219], [2.657, 1.076, 0.121], [5.246, 5.859, 6.608], [4.72, 6.544, 1.222], [7.369, 6.869, 9.863], [10.419, 10.472, 10.548], [8.23, 0.827, 8.432], [10.518, 2.391, 4.7]]}}, "notes_on_the_results": {"known_limit": "Over the 6 cells of amorphous B₅₁Si₄₉ oxynitride with 33% N, 11 of the 123 B atoms have only two neighbours. The learned potential's fast quench often leaves such atoms, so boron's coordination here, and the properties that depend on it, needn't be a real glass's."}, "run_times": ["melt and quench on the learned potential PET-MAD-S 1.6 (with VASP's single points, to correct its pressure), 6 runs (100 to 102 atoms): 3,668 to 6,887 s each on 4 vCPUs (AMD EPYC, Intel Xeon).", "r²SCAN+rVV10 relaxation in VASP, 6 runs (100 to 102 atoms): 290 to 576 s each on 16 vCPUs (AMD EPYC, Intel Xeon).", "r²SCAN response to a field in VASP, 4 runs (100 atoms): 510 to 1,292 s each on 16 vCPUs (AMD EPYC, Intel Xeon).", "r²SCAN+rVV10 force constants in VASP, 4 runs (100 atoms): 363 to 651 s each on 16 vCPUs (AMD EPYC, Intel Xeon).", "r²SCAN+rVV10 elastic constants in VASP, 6 runs (100 to 102 atoms): 496 to 1,005 s each on 16 vCPUs (AMD EPYC, Intel Xeon).", "HSE06 levels in VASP, 4 runs (100 atoms): 116 to 142 s each on 16 vCPUs (AMD EPYC, Intel Xeon).", "r²SCAN optical spectrum in VASP, 4 runs (100 atoms): 413 to 618 s each on 16 vCPUs (AMD EPYC, Intel Xeon).", "r²SCAN response to a field in VASP (again, by damped steps, as the Born charges had missed their sum rule) (100 atoms): 1,024 s on 16 vCPUs (Intel Xeon)."]}